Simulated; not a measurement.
{"formula": "Cs4CeY3Se8", "space_group": "R-3m", "property": "relaxed structure and formation energy", "method": {"name": "r²SCAN+rVV10", "program": "dft", "known_error": "On compounds with a large volume per atom in our tests, it missed measured formation enthalpies by 0.06 eV per atom and volumes by 1.7% on average."}, "notes": ["A learned potential took the relaxation's first steps, and DFT finished it. No distortion of lower symmetry was looked for, except any that an order of spins or orbitals brings, so the crystal may be unstable against one.", "The hull is built from a list of measured and predicted phases of these elements, in the same method. Most of those were relaxed by a learned potential and then loosely by DFT, which in a few left the potential's cell as it was.", "In our tests the cohesive energies of 22 transition metals missed by 0.4 eV per atom on average, and a compound carries its elements' errors in proportion.", "A label such as Cs1 counts that element's sites, in the structure's order.", "The formation energy is relative to bcc Cs, fcc Ce, hcp Y (ferromagnetic in r²SCAN+rVV10, unlike the real metal; the moments lower that metal by about 40 meV per Y atom) and trigonal Se.", "Our list of phases has no other structure of this formula, so none was compared.", "r²SCAN leaves the 4f electron of trivalent Ce at the Fermi level, which can make an insulator a metal. A partly filled 4f shell has several states in r²SCAN, and a calculation can end in one that is up to 0.1 eV per atom above the lowest.", "Beside the open 4f shell of trivalent Ce, Eu or Yb, the gap in r²SCAN+rVV10 usually opens at the 4f levels, and was 4 to 8 times too narrow in our tests on five oxides.", "r²SCAN+rVV10 can choose the wrong magnetic order, or give one to a crystal that really has none.", "The moment on Ce is the spin alone, without the orbital moment, which opposes the spin and is usually larger."], "caution": "Some of these results are doubtful; see the notes after them.", "values": {"formation_energy_eV_per_atom": -2.036, "energy_above_hull_meV_per_atom": 4, "cohesive_energy_eV_per_atom": 4.67, "band_gap_eV": 0.72, "density_g_per_cm3": 4.98, "volume_Å3_per_atom": 32.73, "magnetic_order": "ferromagnetic", "kind_of_order_is_decided_in_this_method": false, "net_moment_μB_per_formula_unit": 1.0, "dimensions_of_bonding": 3, "is_polar": false, "nearest_neighbours_Å": {"Y–Se": 2.89, "Ce–Se": 2.97, "Cs–Se": 3.53}, "neighbours": {"Cs1": "6 Se at 3.53 Å", "Cs2": "6 Se at 3.59 Å", "Ce": "6 Se at 2.97 Å [CeSe₆ octahedron, angles 85 to 95°]", "Y": "6 Se (4 at 2.89 and 2 at 2.91 Å) [YSe₆ octahedron, angles 85 to 95°]", "Se1": "3 Y at 2.91 Å and 3 Cs at 3.59 Å", "Se2": "2 Y at 2.89 Å, 1 Ce at 2.97 Å and 3 Cs (1 at 3.53 and 2 at 3.59 Å)"}, "lowest_mixture_of_other_formulas": [{"formula": "CsYSe2", "space_group": "R-3m", "share_of_atoms": 0.75, "formation_energy_eV_per_atom": -2.045, "structure_is_by_analogy": true}, {"formula": "CsCeSe2", "space_group": "R-3m", "share_of_atoms": 0.25, "formation_energy_eV_per_atom": -2.023, "structure_is_by_analogy": true}], "energy_above_that_mixture_meV_per_atom": 4}, "structure": {"cell": {"a": 8.527, "c": 24.95}, "sites": [["Cs", "3a", 0, 0, 0], ["Cs", "9e", 0.5, 0, 0], ["Ce", "3b", 0, 0, 0.5], ["Y", "9d", 0.5, 0, 0.5], ["Se", "6c", 0, 0, 0.2287], ["Se", "18h", 0.1625, 0.8375, 0.1038]], "relaxed_in": "r²SCAN+rVV10", "before_relaxation": {"source": "a calculated one from the Alexandria database", "space_group": "R-3m", "cell": {"a": 8.634, "c": 25.113}, "sites": [["Cs", "3a", 0, 0, 0], ["Cs", "9e", 0.5, 0, 0], ["Ce", "3b", 0, 0, 0.5], ["Y", "9d", 0.5, 0, 0.5], ["Se", "6c", 0, 0, 0.2283], ["Se", "18h", 0.1631, 0.8369, 0.1044]]}}, "notes_on_the_results": {"notes": ["Another state ties with parallel spins, which are shown by convention.", "Through its 6 Se, Ce shares edges with 6 Y. Through its 6 Se, Y shares edges with 2 Ce and 4 Y. That count leaves out Cs.", "The magnetic order is undecided, since the lowest states are too close to rank with confidence. The spins lie 8.5 Å or more apart and hardly couple, so they would be paramagnetic at all but the lowest temperatures.", "Whether the band gap is direct is left open, since the calculated cell is nearly 4 copies of a smaller one, whose bands it folds together."]}, "run_times": {"relaxation_and_ground_state": ["The learned potential PET-MAD, first guess at the structure, which DFT may not use (16 atoms): 7 s on 4 vCPUs (AMD EPYC).", "r²SCAN+rVV10 single point, 5 runs (16 atoms): from 39 s (25 k-points, light settings) to 4.8 min (36 k-points, spin-polarised, light settings) on 4 vCPUs (Intel Xeon), summing to 10 min.", "r²SCAN+rVV10 single point, 6 runs (spin-polarised): from 62 s (32 atoms, 16 k-points, light settings) to 6.0 min (32 atoms, 64 k-points) on 16 vCPUs, summing to 13 min.", "r²SCAN+rVV10 relaxation (16 atoms, 50 k-points, spin-polarised, 5 steps): 2.0 min on 16 vCPUs (Intel Xeon).", "r²SCAN+rVV10 single point with band energies, 2 runs (16 atoms, 128 k-points, spin-polarised): 50 s (bands at 48 k-points) and 54 s (bands at 11 k-points) on 16 vCPUs.", "Together these used 5.0 vCPU-hours."]}}